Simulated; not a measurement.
{"formula": "Ca3Si2P4", "space_group": "P2_1/c", "property": "surface energy and band edges", "of": {"face": "(1 0 0)", "termination": "Ca (out of CaSi), with half a plane of P at 1.89 Å, Si at 3.08 Å, 2 Ca at 3.45 Å, Si (out of CaSi) at 3.76 Å and P at 4.86 Å beneath it as cut"}, "method": {"name": "r²SCAN on a slab, with HSE06 for the band edges that are marked so", "program": "dft", "known_error": "In our tests on ten faces, ionisation energies were on average 0.4 eV off in HSE06 and 0.8 in r²SCAN, and up to 1.1 and 1.7 too low (MgO), and seven faces' affinities 0.3 and 0.4 eV off on average, and up to 0.9 and 1.2; the surface energy is untested."}, "notes": ["The band edges are the crystal's own, and leave out the face's states in the gap.", "The cut isn't flat, but goes round some atoms.", "The cut breaks 20.1 Ca–P (2.88 to 3.10 Å) bonds per nm², for the two new faces together.", "The slab is bare and stoichiometric. A learned potential (PET-OMat) chose its cut and starting positions, from which r²SCAN relaxed it, with its middle held. A reconstruction may have been missed.", "The remaining notes are on the crystal's structure and ground state.", "The gap in r²SCAN is typically 20 to 30% too narrow, by our tests."], "caution": "Some of these results are doubtful; see the notes after them.", "structure": {"cell": {"a": 7.092, "b": 17.241, "c": 6.931, "beta": 111.77}, "sites": [["Ca", "4e", 0.2168, 0.1837, 0.012], ["Ca", "4e", 0.256, 0.0623, 0.5117], ["Ca", "4e", 0.2613, 0.5581, 0.5046], ["Si", "4e", 0.212, 0.6282, 0.0287], ["Si", "4e", 0.316, 0.7416, 0.9145], ["P", "4e", 0.0102, 0.5615, 0.7563], ["P", "4e", 0.0453, 0.686, 0.2216], ["P", "4e", 0.4927, 0.5681, 0.2389], ["P", "4e", 0.4992, 0.6994, 0.7234]], "relaxed_in": "r²SCAN", "starting_structure": "a calculated one from the Materials Project", "slab": {"atoms": 108, "thickness_A": 19.8, "surface_cell": {"a": 6.93, "b": 17.24, "gamma": 90.0}}}, "values": {"surface_energy_J_per_m2": 1.09, "ionisation_energy_eV": 1.82, "electron_affinity_eV": 0.67, "ionisation_energy_hse06_eV": 2.0, "electron_affinity_hse06_eV": 0.47, "gap_at_face_eV": 0.33, "empty_surface_states_below_conduction_bottom_eV": 0.81, "tensile_surface_stress_averaged_over_directions_N_per_m": 0.1, "outer_atoms_move_out_from_slab_middle_A": {"Ca": -0.52}}, "ground_state": {"method": "r²SCAN", "program": "dft", "energy_above_hull_meV_per_atom": 0, "magnetic_order": "none"}, "notes_on_the_results": {"notes": ["The lowest of the face's empty states lies only 1.48 eV under the vacuum level, and so may reach well outside the face."]}, "run_times": {"this_property": ["The learned potential PET-OMat, first guess at the structure, which DFT may not use (36 atoms): 8 s on 4 vCPUs (Intel Xeon).", "The learned potential PET-OMat, screening and relaxations of candidate slabs, 4 runs: from 59 s (at most 128 atoms, 1 face) to 6.6 min (at most 128 atoms, 13 faces) on 16 vCPUs, summing to 13 min.", "r²SCAN relaxation in a fixed cell (72 atoms, 3 k-points, cell with vacuum, 5 steps): 29 s on 16 vCPUs (AMD EPYC).", "r²SCAN single point (72 atoms, 6 k-points, cell with vacuum): 21 s on 16 vCPUs (AMD EPYC).", "r²SCAN single point (36 atoms, 30 k-points): 37 s on 4 vCPUs (Intel Xeon 6975P-C).", "r²SCAN relaxation in a fixed cell, 5 runs (cell with vacuum): from 25 s (36 atoms, 9 k-points, 4 steps) to 66 s (108 atoms, 8 k-points, 6 steps) on 16 vCPUs, summing to 4.1 min.", "r²SCAN single point, 8 runs: from 15 s (36 atoms, 60 k-points) to 2.4 min (108 atoms, 10 k-points, cell with vacuum) on 16 vCPUs, summing to 7.3 min.", "r²SCAN single point, 2 runs (36 atoms): 27 s (4 k-points, cell with vacuum) and 38 s (18 k-points) on 4 vCPUs (Intel Xeon).", "r²SCAN single point with band energies, 4 runs: from 8 s (36 atoms, 20 k-points, bands at 1 k-point) to 3.9 min (108 atoms, 6 k-points, bands at 17 k-points, cell with vacuum) on 16 vCPUs, summing to 6.2 min.", "r²SCAN single point with band energies (36 atoms, 10 k-points, bands at 1 k-point): 29 s on 4 vCPUs (Intel Xeon).", "HSE06 single point (36 atoms, 12 k-points): 22 s on 32 vCPUs (AMD EPYC).", "HSE06 single point, 3 runs (cell with vacuum): from 46 s (36 atoms, 4 k-points) to 5.2 min (72 atoms, 3 k-points) on 16 vCPUs (Intel Xeon), summing to 9.0 min.", "Together these used 11 vCPU-hours.", "These runs were for 3 cuts of its faces together."]}}